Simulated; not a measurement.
{"property": "core-level binding energies and their shifts (XPS)", "surface": "hydroxylated monoclinic HfO₂(-111), with 2.3 terminal OH and 2.3 bridging OH per nm²", "species": "What this step leaves on the surface.", "step": "Co-reactant's ligand exchange, on hydroxylated monoclinic HfO₂(-111), with 2.3 terminal OH and 2.3 bridging OH per nm²: first HfCp(NMe₂)₃ binds at O–H and loses NMe₂ as HNMe₂; and in this step H₂O replaces the grafted group's NMe₂ with OH, releasing HNMe₂", "equation": "O–Hf(C₅H₅)(NMe₂)₂* + H₂O → O–Hf(C₅H₅)(NMe₂)(OH)* + HNMe₂", "notation": "A star marks what is bound to the surface. The atoms before a grafted atom count the surface's hydrogens that its ligands have taken, and it may be bonded to more. Cp is cyclopentadienyl and NMe₂ is dimethylamido.", "molecules": ["HfCp(NMe₂)₃, (cyclopentadienyl)tris(dimethylamido)hafnium", "H₂O, water", "HNMe₂, dimethylamine"], "structure_from": "r²SCAN+rVV10 in our DFT code relaxed it, after a search with a learned potential. In that functional the step's energy is -1.10 eV, where a negative one is downhill. That doesn't show that the step occurs, and the product may have lower forms.", "series": ["Core levels after a step on several surfaces: first HfCp(NMe₂)₃ binds at X–H and loses NMe₂ as HNMe₂; and in this step H₂O replaces the grafted group's NMe₂ with OH, releasing HNMe₂, changing the surface", "Core levels after a step on hydroxylated monoclinic HfO₂(-111), with 2.3 terminal OH and 2.3 bridging OH per nm²: first M(C₅H₅)(NMe₂)₃ binds at O–H and loses NMe₂ as HNMe₂; and in this step H₂O replaces the grafted group's NMe₂ with OH, releasing HNMe₂, changing the central atom M", "Core levels after a step on hydroxylated monoclinic HfO₂(-111), with 2.3 terminal OH and 2.3 bridging OH per nm²: first a precursor of Hf binds at O–H and loses NMe₂ as HNMe₂; and in this step H₂O replaces the grafted group's NMe₂ with OH, releasing HNMe₂, changing the rest of the precursor", "Core levels after a step on hydroxylated monoclinic HfO₂(-111), with 2.3 terminal OH and 2.3 bridging OH per nm²: H₂O replaces one NMe₂ of grafted HfCp(NMe₂)₃, changing the number of ligands lost to the surface before"], "slab": "The slab was cut from the bulk crystal, with 3 trilayers, of which the lowest is held. Water was split on it, at places that were sought with the learned potential PET-MAD and ranked in r²SCAN+rVV10. Its back has the same ending, which is held too. Here its cell has 79 O, 37 Hf, 23 H, 7 C and N in all, on 1.31 nm², which makes 0.76 of the added species per nm². A terminal OH can lean over to bridge two Hf at almost no change of energy, so an adsorbate can move it. On the like face of ZrO₂ every OH is bridging.", "definition": "A binding energy is the energy that takes one electron out of that atom's core shell, with the other electrons relaxed and the nuclei held, as in the main line of an X-ray photoelectron spectrum (XPS). It counts from the clean face's vacuum level, with the substrate's own lines held where they are on the clean face, as spectra are aligned in practice. A measured spectrum counts from the sample's Fermi level, and so lies several eV lower, so it's the distances between the lines here, the substrate's included, that compare with one. A shift is this line less the other, so that a positive one is a higher binding energy. Its initial-state part is the change in the depth of the shell's Kohn–Sham level without a hole, and its final-state part is the rest, which is negative where the hole is better screened. Satellites, multiplets and vibrations are left out.", "method": "Plane-wave PAW DFT in VASP 6.6.1, in r²SCAN, HSE06 and PBEsol, all on that one structure, with a cutoff of 450 eV, real-space projectors, Gaussian smearing of 0.05 eV, the Γ point, and the Coulomb kernel cut off across the vacuum. The PAW files are O, Hf_sv_GW, H, C and N_GW. Each energy is the difference of two self-consistent total energies, with and without the hole (ΔSCF). The hole is spherical and has no spin, and the rest of the core is frozen. The runs have no spin. The electron leaves the slab. Our own classical correction turns the thin slab, with a hole in every cell, into a thick solid with one hole. It treats the hole as a charge in a layered dielectric (after Komsa and Pasquarello, Phys. Rev. Lett. 110, 095505, 2013), whose permittivity is the slab's own answer to a field in r²SCAN. With a hole the bands' fillings are held, with few or no empty bands, so VASP's warnings of too few bands and of their order are expected. The energy is minimised until a step gains under 3 meV, or for at most 16 steps (twice, if those still gain over 30), in PBEsol from the ground state's orbitals, and then in each other functional from the last one's. That aims at the state which grows out of the ground state, though where the hole pulls an empty level down, electrons can drift into it. Charges are Bader's, from critic2, and count the hole's own. They're only a rough guide to a shift, since a hole makes its atom's basin swell, and the border between two atoms of one element moves easily. So a species' gain of Bader electrons overstates what the hole draws from the slab, most of all where its atom is bonded to the surface. A bond here is a distance within about 0.4 Å of the sum of two covalent radii.", "scale": "The calculation gives only differences, so each functional is made to match one measured line of each element, which no shift depends on: Hf 4f7/2 at 14.2 eV from the Fermi level in hafnium (as given by the X-Ray Data Booklet), with HSE06 made to match r²SCAN on HfCl4 gas instead; O 1s at 539.9 eV in H2O gas (as given by Ozaki et al., 2016); N 1s at 405.52 eV in NH3 gas (as given by Jana and Herbert, 2023); C 1s at 290.84 eV in CH4 gas (as given by Wang and Chong, 2025). ", "known_errors": "Our lab check was on OH, water and small molecules on oxides, half of them on TiO₂. r²SCAN missed 14 measured shifts between two lines of one element in one sample by 0.30 eV on average, or 11% of their mean size (HSE06 by 0.31 eV and PBEsol by 0.29 eV), and by 1.1 at most, and had the right sign in 14 of the 14 of 0.2 eV or more. It missed 4 distances between lines of unlike elements by 0.34 eV on average, or 0.16% (HSE06 by 0.26 eV and PBEsol by 0.53 eV), and by 0.5 at most. That met our own marks. It had no case like this one, with such a species on this sort of substrate, so these values' errors may be larger. A transition metal's own line in a compound is less sure: r²SCAN missed 6 measured shifts of Ti, Cr, Fe and Co between gases by 0.45 eV on average, or 18% (HSE06 by 0.30 eV). The scale of Hf is set in a metallic crystal, and carries over to other materials less well. On such scales r²SCAN's binding energies of gases were off from measurements by -0.1 to +0.1 eV for Sn, -1.2 to -0.3 eV for Ti, -1.1 to -0.3 eV for Cr, +0.3 to +0.4 eV for Fe and +0.2 to +0.9 eV for Co (at most 0.3%), and no other element was tested. A distance between such a line and another element's has that error too, and shifts between like compounds should be surer. On the molecules by which we chose the PAW files, r²SCAN's shifts differed on average from those of all-electron PySCF, whose whole core relaxes, by 0.04 eV for Hf (2%; 3 molecules; 0.25 eV in the final-state part alone), 0.03 eV for O (2%; 8 molecules; 0.05 eV in the final-state part alone), 0.04 eV for N (1%; 8 molecules; 0.02 eV in the final-state part alone) and 0.05 eV for C (1%; 10 molecules; 0.03 eV in the final-state part alone). In tests on a few insulators and semiconductors, a line moved by 0.03 eV on average and 0.16 at most with the holes twice as far apart, at the same coverage (21 holes, in PBEsol); by 0.03 eV on average and 0.10 at most with a thicker slab (9 holes, in PBEsol); by 0.01 eV on average and 0.08 at most with a finer k-mesh (15 holes, in PBEsol); by 0.03 eV on average and 0.13 at most with a cutoff of 600 eV and exact projectors (9 holes, in r²SCAN). Between our thin slabs of one compound, the distance of the substrate's own lines from each other varies by up to about 0.4 eV (0.7 in SrTiO₃). No shift of a surface species from a free molecule was checked against measurements, and such a one also has the error of the face's vacuum level. The lines are for this coverage, and include the field of the species in the other cells. In three PBEsol tests outside metals, a quarter of the coverage moved a line by 0.14 to 0.37 eV, or 14 to 27% of the species' change to the vacuum level. A line also depends on its structure: bonds 0.02 Å shorter moved one molecule's Hf 4f by 0.22 eV.", "substrate": {"about": "Its own lines are of a hole on one atom near the clean slab's middle, which is only 5 Å under its outermost atoms, moved by their initial-state shifts to the mean of that element's atoms there.", "binding_energy_eV": {"Hf 4f7/2": {"r²SCAN": 21.33, "HSE06": 21.31, "PBEsol": 20.97}, "O 1s": {"r²SCAN": 535.2, "HSE06": 535.2, "PBEsol": 535.35}}, "standard_deviation_of_those_atoms'_levels_in_r²SCAN_eV": {"Hf": 0.05, "O": 0.21}, "electronic_permittivity_in_the_slab's_middle_in_r²SCAN": 4.5, "change_of_the_vacuum_level_from_the_clean_face's_in_r²SCAN_eV": -0.56}, "lines": [{"line": "Hf 4f7/2", "atom": "Hf1", "which_is": "Hf in C7H12HfNO, bonded to O, N and 5 C, and to 2 O of the surface", "atoms_like_it_with_itself": 1, "bond_lengths_ang": {"O": [2.1], "N": [2.19], "C": [2.54, 2.55, 2.55, 2.56, 2.56], "surface O": [1.93, 2.17]}, "height_over_the_clean_face's_outermost_heavy_atom_ang": 0.9, "binding_energy_eV": {"r²SCAN": 21.22, "HSE06": 21.16, "PBEsol": 20.91}, "shifts": [{"from": "the substrate's own line", "eV": {"r²SCAN": -0.11, "HSE06": -0.15, "PBEsol": -0.06}, "initial-state_part_in_r²SCAN_eV": -0.08, "final-state_part_in_r²SCAN_eV": -0.03}, {"from": "free HfCp(NMe2)3's Hf bonded to 3 N and 5 C", "eV": {"r²SCAN": 0.77, "HSE06": 0.77, "PBEsol": 0.74}, "initial-state_part_in_r²SCAN_eV": 1.56, "final-state_part_in_r²SCAN_eV": -0.79}], "in_r²SCAN": {"bader_charge_without_and_with_the_hole_e": [2.4, 2.42], "species'_gain_of_bader_electrons_with_the_hole": 0.38, "correction_for_the_hole's_images_already_included_eV": 2.76}}, {"line": "O 1s", "atom": "O2", "which_is": "O in C7H12HfNO, bonded to H and Hf, and to Hf of the surface", "atoms_like_it_with_itself": 1, "bond_lengths_ang": {"H": [0.96], "Hf": [2.1], "surface Hf": [2.16]}, "height_over_the_clean_face's_outermost_heavy_atom_ang": 0.5, "binding_energy_eV": {"r²SCAN": 537.31, "HSE06": 537.31, "PBEsol": 537.3}, "shifts": [{"from": "the substrate's own line", "eV": {"r²SCAN": 2.11, "HSE06": 2.11, "PBEsol": 1.95}, "initial-state_part_in_r²SCAN_eV": 1.06, "final-state_part_in_r²SCAN_eV": 1.05}, {"from": "free H2O's O bonded to 2 H", "eV": {"r²SCAN": -2.59, "HSE06": -2.59, "PBEsol": -2.6}, "initial-state_part_in_r²SCAN_eV": 0.7, "final-state_part_in_r²SCAN_eV": -3.29}], "in_r²SCAN": {"bader_charge_without_and_with_the_hole_e": [-1.3, null], "species'_gain_of_bader_electrons_with_the_hole": 0.21, "correction_for_the_hole's_images_already_included_eV": 2.65}}, {"line": "N 1s", "atom": "N3", "which_is": "N in C7H12HfNO, bonded to 2 C and Hf, and to Hf of the surface", "atoms_like_it_with_itself": 1, "bond_lengths_ang": {"C": [1.47, 1.48], "Hf": [2.19], "surface Hf": [2.42]}, "height_over_the_clean_face's_outermost_heavy_atom_ang": 0.7, "binding_energy_eV": {"r²SCAN": 403.12, "HSE06": 403.2, "PBEsol": 403.27}, "shifts": [{"from": "free HfCp(NMe2)3's N bonded to 2 C and Hf (the mean of 3 such atoms, at 402.88 eV in r²SCAN, which lie from 402.71 to 402.98)", "eV": {"r²SCAN": 0.24, "HSE06": 0.33, "PBEsol": 0.19}, "initial-state_part_in_r²SCAN_eV": 1.25, "final-state_part_in_r²SCAN_eV": -1.01}], "in_r²SCAN": {"bader_charge_without_and_with_the_hole_e": [-1.29, -1.21], "species'_gain_of_bader_electrons_with_the_hole": 0.21, "correction_for_the_hole's_images_already_included_eV": 2.7}}, {"line": "C 1s", "atom": "C4", "which_is": "C in C7H12HfNO, bonded to 3 H and N", "atoms_like_it_with_itself": 2, "bond_lengths_ang": {"H": [1.09, 1.09, 1.1], "N": [1.48]}, "height_over_the_clean_face's_outermost_heavy_atom_ang": 1.1, "binding_energy_eV": {"r²SCAN": 290.16, "HSE06": 290.2, "PBEsol": 290.1}, "shifts": [{"from": "free HfCp(NMe2)3's C bonded to 3 H and N", "eV": {"r²SCAN": -0.59, "HSE06": -0.56, "PBEsol": -0.63}, "initial-state_part_in_r²SCAN_eV": 0.58, "final-state_part_in_r²SCAN_eV": -1.17}], "in_r²SCAN": {"bader_charge_without_and_with_the_hole_e": [0.21, -0.83], "species'_gain_of_bader_electrons_with_the_hole": 0.17, "correction_for_the_hole's_images_already_included_eV": 2.71}}, {"line": "C 1s", "atom": "C5", "which_is": "C in C7H12HfNO, bonded to H, 2 C and Hf", "atoms_like_it_with_itself": 5, "bond_lengths_ang": {"H": [1.08], "C": [1.41, 1.42], "Hf": [2.56]}, "height_over_the_clean_face's_outermost_heavy_atom_ang": 3.4, "binding_energy_eV": {"r²SCAN": 289.89, "HSE06": 290.0, "PBEsol": 289.93}, "shifts": [{"from": "free HfCp(NMe2)3's C bonded to H, 2 C and Hf", "eV": {"r²SCAN": -0.04, "HSE06": -0.03, "PBEsol": -0.05}, "initial-state_part_in_r²SCAN_eV": 0.74, "final-state_part_in_r²SCAN_eV": -0.78}], "in_r²SCAN": {"bader_charge_without_and_with_the_hole_e": [-0.16, -1.28], "species'_gain_of_bader_electrons_with_the_hole": 0.19, "range_of_the_like_atoms'_initial-state_shifts_from_this_one_eV": [-0.08, 0.01], "correction_for_the_hole's_images_already_included_eV": 2.98}}, {"line": "Hf 4f7/2", "atom": "Hf6", "which_is": "surface Hf bonded to 6 O, and to N of the species", "atoms_like_it_with_itself": 1, "bond_lengths_ang": {"O": [2.09, 2.11, 2.11, 2.12, 2.18, 2.27], "species N": [2.42]}, "height_over_the_clean_face's_outermost_heavy_atom_ang": -1.8, "binding_energy_eV": {"r²SCAN": 21.36, "HSE06": 21.35, "PBEsol": 21.0}, "shifts": [{"from": "the substrate's own line", "eV": {"r²SCAN": 0.03, "HSE06": 0.05, "PBEsol": 0.03}, "initial-state_part_in_r²SCAN_eV": 0.05, "final-state_part_in_r²SCAN_eV": -0.02}], "in_r²SCAN": {"bader_charge_without_and_with_the_hole_e": [2.65, 2.77], "correction_for_the_hole's_images_already_included_eV": 2.43}}, {"line": "O 1s", "atom": "O7", "which_is": "surface O bonded to 3 Hf, and to Hf of the species", "atoms_like_it_with_itself": 1, "bond_lengths_ang": {"Hf": [2.18, 2.25, 2.29], "species Hf": [2.17]}, "height_over_the_clean_face's_outermost_heavy_atom_ang": -1.2, "binding_energy_eV": {"r²SCAN": 535.17, "HSE06": 535.17, "PBEsol": 535.31}, "shifts": [{"from": "the substrate's own line", "eV": {"r²SCAN": -0.04, "HSE06": -0.02, "PBEsol": -0.04}, "initial-state_part_in_r²SCAN_eV": -0.09, "final-state_part_in_r²SCAN_eV": 0.05}], "in_r²SCAN": {"bader_charge_without_and_with_the_hole_e": [-1.35, -0.83], "correction_for_the_hole's_images_already_included_eV": 2.51}}, {"line": "Hf 4f7/2", "atom": "Hf8", "which_is": "surface Hf bonded to 6 O, and to O of the species", "atoms_like_it_with_itself": 1, "bond_lengths_ang": {"O": [2.02, 2.08, 2.13, 2.17, 2.23, 2.25], "species O": [2.16]}, "height_over_the_clean_face's_outermost_heavy_atom_ang": -1.6, "binding_energy_eV": {"r²SCAN": 21.5, "HSE06": 21.49, "PBEsol": 21.13}, "shifts": [{"from": "the substrate's own line", "eV": {"r²SCAN": 0.17, "HSE06": 0.18, "PBEsol": 0.16}, "initial-state_part_in_r²SCAN_eV": 0.04, "final-state_part_in_r²SCAN_eV": 0.13}], "in_r²SCAN": {"bader_charge_without_and_with_the_hole_e": [2.68, 2.83], "correction_for_the_hole's_images_already_included_eV": 2.43}}, {"line": "O 1s", "atom": "O9", "which_is": "surface O bonded to Hf, and to Hf of the species", "atoms_like_it_with_itself": 1, "bond_lengths_ang": {"Hf": [2.03], "species Hf": [1.93]}, "hydrogen_bonds": ["accepted from O, 1.81 Å from the H"], "height_over_the_clean_face's_outermost_heavy_atom_ang": 0.0, "binding_energy_eV": {"r²SCAN": 534.86, "HSE06": 534.83, "PBEsol": 535.02}, "shifts": [{"from": "the substrate's own line", "eV": {"r²SCAN": -0.34, "HSE06": -0.36, "PBEsol": -0.33}, "initial-state_part_in_r²SCAN_eV": -0.38, "final-state_part_in_r²SCAN_eV": 0.04}], "in_r²SCAN": {"bader_charge_without_and_with_the_hole_e": [-1.24, -0.76], "correction_for_the_hole's_images_already_included_eV": 2.61}}], "agreement_of_the_functionals": {"shifts_whose_sign_they_agree_on": 7, "shifts_whose_sign_they_disagree_on": 0, "other_shifts_within_0.1_eV_of_zero_in_one_or_more": 4, "their_mean_span": "0.06 eV, or 9% of the shifts' mean size"}, "clean_face's_top_atoms'_binding_energies_in_r²SCAN_eV": ["O bonded to H and Hf, 0.0 Å deep: 535.96", "Hf bonded to 7 O, 1.9 Å deep: 21.28", "Hf bonded to 7 O, 2.2 Å deep: 21.59", "O bonded to H and 2 Hf, 0.6 Å deep: 536.22", "O bonded to 3 Hf, 1.3 Å deep: 534.75", "O bonded to 3 Hf, 1.2 Å deep: 535.15", "Hf bonded to 6 O, 1.9 Å deep: 21.52", "O bonded to 4 Hf, 2.8 Å deep: 535.51", "O bonded to 3 Hf, 2.0 Å deep: 534.75", "O bonded to 3 Hf, 1.7 Å deep: 535.11", "O bonded to 3 Hf, 3.2 Å deep: 535.19"], "structure": {"about": "In Å, with z along the outward normal. The atoms with lines are numbered, and the rest of the species and the slab's nearest atoms follow.", "cell_ang": [[11.87, 0.0, 0.0], [-4.945, 11.033, 0.0], [0.0, 0.0, 25.0]], "atoms": ["Hf1 0.00 0.00 0.00", "O2 0.82 1.89 -0.43", "N3 1.13 -1.86 -0.23", "C4 2.42 -1.31 0.23", "C5 0.26 -0.52 2.50", "Hf6 1.01 -2.03 -2.64", "O7 0.59 0.04 -2.09", "Hf8 1.52 2.05 -2.47", "O9 -1.69 -0.14 -0.92", "C -0.89 1.37 1.94", "C -1.77 0.27 1.83", "C -1.06 -0.90 2.14", "C 0.37 0.87 2.37", "H -1.14 2.40 1.75", "H -2.79 0.32 1.48", "H -1.45 -1.91 2.13", "H 1.04 -1.19 2.82", "H 1.26 1.46 2.55", "C 0.86 -3.11 0.49", "H 2.59 -0.30 -0.17", "H 2.48 -1.29 1.32", "H 3.26 -1.91 -0.14", "H 1.00 -2.99 1.57", "H -0.16 -3.44 0.31", "H 1.56 -3.90 0.16", "H 0.62 2.70 0.03", "H -2.56 -1.72 -1.14", "O 2.77 3.60 -2.85", "Hf -1.53 0.43 -2.86", "O 2.47 1.00 -3.99", "O 1.06 -2.22 -4.72", "O 2.12 -3.81 -2.80", "O -0.26 -3.61 -2.07", "O 3.04 -1.43 -2.63", "O -0.26 2.02 -3.64", "O 3.30 1.23 -1.55", "O 0.43 3.96 -2.07", "O 3.90 -3.93 -0.91", "O -1.04 -1.53 -3.48", "H 3.08 -5.42 -1.14", "H 4.75 -4.01 -0.46", "H 3.80 1.97 -1.11", "O -3.50 -0.11 -2.92", "O -3.08 -2.46 -1.52", "O 2.54 -6.18 -1.51", "O -2.59 2.27 -2.62", "Hf 4.11 -3.26 -2.84", "Hf 0.85 -5.42 -2.58", "Hf 4.23 0.18 -3.13", "Hf 1.67 5.43 -2.84"]}, "run_times": ["the ground state of a slab in VASP, in PBEsol and then r²SCAN and then HSE06, with its answer to a field (147 atoms): 4,676 s on 16 vCPUs (AMD EPYC).", "a core hole of a slab in VASP, in PBEsol and then r²SCAN and then HSE06, 9 runs (147 atoms): 1,912 to 3,657 s each on 16 vCPUs (AMD EPYC, Intel Xeon)."]}